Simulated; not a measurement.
{"formula": "MnNi2Pd6", "space_group": "C2/m", "property": "orbital make-up of the electronic states", "method": {"name": "r²SCAN, with Löwdin's projections of the states", "program": "our DFT code", "known_error": "In our tests on 61 crystals, our DFT code and VASP agreed within 0.05 eV on a centre and 1 point on a share nine times in ten, but another choice of orbitals often changes a share by 10 to 60% of itself, and typically moves a centre by 0.1 eV, or by 0.3 for an early metal's d and 0.7 for a metal's p."}, "notes": ["Our DFT code projects the states on free atoms' orbitals, made orthogonal by Löwdin's method, and our own script averages over energy, so counts and shares are approximate.", "A shell's centre is the mean energy of the middle 80% of its filled states, over all its element's atoms, and its marks are the means around their 10% and 90% points. Its count includes its share of the bonds, so a formally empty shell has one too.", "Energies are from the Fermi level, and states are counted down to −12 eV. A shell may have gaps between its marks, so its centre is a mean and needn't be a level. Weight in a distant band can pull a mark far out, and the centre too.", "Densities of states are of both spins, and are converged to about 5%, except beside narrow peaks and in dips. Those at the Fermi level are averaged over about 0.1 eV, so beside a steep edge they take in its tail.", "The rest of the states lies in shells that aren't named, such as most elements' outer s, or in no orbital, as between the atoms. Most metals' empty p shells aren't projected on, so their neighbours' counts and shares take in part of that weight.", "The remaining notes are on the crystal's structure and ground state.", "r²SCAN can give a metal moments that are too large, or that the real one lacks, and can choose the wrong order."], "values": {"filled_shells": {"Mn 3d": {"electrons_per_atom": 5.5, "centre_eV": -2.8, "lower_mark_eV": -4.7, "upper_mark_eV": -1.0}, "Ni 3d": {"electrons_per_atom": 8.7, "centre_eV": -2.11, "lower_mark_eV": -4.1, "upper_mark_eV": -0.7}, "Pd 4d": {"electrons_per_atom": 9.3, "centre_eV": -2.84, "lower_mark_eV": -4.8, "upper_mark_eV": -0.8}}, "states_at_the_fermi_level_per_eV_per_atom": 0.55, "mean_states_per_eV_per_atom_in_ranges_from_the_fermi_level": {"−1.5 to 0 eV": 1.58, "−0.3 to 0 eV": 0.68, "0 to 0.3 eV": 0.58, "0 to 1.5 eV": 0.49}, "shares_at_the_fermi_level_percent": {"Pd 4d": 47, "Ni 3d": 32, "Mn 3d": 3, "the rest": 18}, "states_at_the_fermi_level_per_eV_per_atom_of_its_element": {"Mn 3d": 0.13, "Ni 3d": 0.8, "Pd 4d": 0.39}}, "structure": {"cell": {"a": 8.435, "b": 3.893, "c": 8.044, "beta": 105.98}, "sites": [["Mn", "2a", 0, 0, 0], ["Ni", "4i", 0.3292, 0, 0.7703], ["Pd", "4i", 0.0028, 0, 0.3234], ["Pd", "4i", 0.3334, 0, 0.4442], ["Pd", "4i", 0.3355, 0, 0.1041]], "relaxed_in": "r²SCAN", "starting_structure": "a calculated one from the Alexandria database"}, "ground_state": {"method": "r²SCAN", "program": "our DFT code", "energy_above_hull_meV_per_atom": 41, "magnetic_order": "ferromagnetic"}, "notes_on_the_results": {"notes": ["Within 1.5 eV of the Fermi level the density of states, per eV and atom and averaged over about 0.1 eV, is highest (2.12) at −1.25 eV. Within 1.5 eV of the Fermi level it is lowest (0.33) at +0.90 eV."]}, "run_times": {"this_property": ["Our DFT code, r²SCAN single point with density of states (9 atoms, 500 k-points, 3,249-point k-mesh for the density of states, spin-polarised): 3.8 min on 16 vCPUs (Intel Xeon)."]}}